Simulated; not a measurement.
{"material": "amorphous SiO₂/largely crystalline HfO₂ with an oxide layer of 75% Tb and 25% Sc", "family": "dipole layers between amorphous silica and largely crystalline hafnia", "design": {"dopant": "Sc", "codopant": "Tb", "share": 75}, "added_cations_1e14_per_cm2": {"Sc": 1.81, "Tb": 5.44}, "method": "Learned potentials made this structure. NEP89 quenched the two films, and PET-MAD relaxed them, and then, with every mass set to 25 u, melted the middle of the stack at 5000 K, held it at 3200 K for 4.5 ps, cooled it to 1400 K in 9 ps and then to 100 K, and relaxed it. r²SCAN in our DFT code at 500 eV (PAW, Γ point, dipole correction) then relaxed it for up to 12 steps, towards 0.12 eV/Å. Atoms tagged 0 stayed where the potentials put them, and those tagged 2 moved as one body. The undoped stacks' and crystalline oxides' values were calculated beforehand in our DFT code, with the same PAW files. A threshold shift is the vacuum step of a blank, which is the same stack with a layer of HfO₂, less this stack's. The learned potential is poor for open 4f shells, so it melted Y in place of Tb, and only the DFT relaxation tells the two apart. There Tb is trivalent, with its 4f electrons held in the core, so their levels are left out of the gap.", "check_against_measurements": "This method missed its check: for six elements, differences between mean shifts were 0.32 V off, where 0.25 was allowed and predicting no change gives 0.44. That supports a large change's direction, and not its size. The other quantities are unchecked. Measured with Sc alone, in other stacks: −0.05 V for a whole film of its oxide, with fixed charge taken out (Adachi et al., ECS Transactions 11(4), 157, 2007). No measured shift was compared for Tb.", "limits": "There is no silicon channel, gate metal or fixed charge, and the layer was put at the interface by hand. The potentials have no explicit long-range electrostatics. PET-MAD's energies favour large dipoles more than r²SCAN's do, so it probably exaggerates differences between layers. The slab's free faces can set its gap. The melt's height is fixed by an assumed volume for each oxide, which the added thickness mostly repeats.", "note": "This is one small glass. Its step scatters from glass to glass by 0.6 to 1.2 V, depending on the layer, so only the mean of many is a prediction. A state's shares are as our DFT code divides it among the atoms, and another division would give other shares.", "caution": "Some of these results are doubtful; see the notes after them.", "zero_of_the_shifts": "The blank only adds HfO₂ to HfO₂, which should shift nothing, yet its vacuum step lies 0.26 ± 0.05 V from that of the stack with no layer, for an unknown cause. So the zero of these shifts is unsure by about that much, and those from the blank were mostly more negative than the measured ones. This layer's mean shift is negative from the blank and positive from the stack with no layer, so the calculation doesn't show which way it moves a threshold.", "threshold_shift_of_all_cells_V": {"mean": -0.254, "standard_error": 0.078, "cells": 127, "mean_from_the_stack_with_no_layer": 0.014}, "r2SCAN": {"vacuum_step_hafnia_less_silica_eV": -1.346, "slab_gap_eV": 4.558, "highest_filled_state_shares": {"O": 0.96, "Si": 0.0, "Hf": 0.04, "Tb": 0.0, "Sc": 0.0}, "lowest_empty_state_shares": {"O": 0.4, "Si": 0.0, "Hf": 0.57, "Tb": 0.01, "Sc": 0.02}, "threshold_shift_V": -0.068, "largest_force_left_eV_per_angstrom": 0.098, "dopants": {"Sc": {"effective_coordination_number": 4.7, "oxygen_bond_angstrom": 2.06, "share_of_its_oxygens_on_Si": 0.3, "share_of_its_oxygens_on_Hf": 0.6}, "Tb": {"effective_coordination_number": 5.36, "oxygen_bond_angstrom": 2.275, "share_of_its_oxygens_on_Si": 0.45, "share_of_its_oxygens_on_Hf": 0.62}}, "Si_O_Si_bridges": 42, "oxygens_on_one_Si": 12, "O_O_bonds": 0}, "structure_from_the_learned_potentials": {"cell_angstrom": [10.5, 10.5, 29.0], "elements": "O O O O O Si Si O Si Si Si O Si Si O O O Si O Si Si O O Si Si Si O O O O O Si O O O O O O O O Si O O O Si O O O O O O O O Si O O O Si Si O Si Si Si O Si O Si O O O O O Hf O O O Hf O Hf O O O O O O O Hf O O O Hf Hf O O O O Hf O O O O O O Hf Hf O Hf O Hf O O Hf O O Hf Hf O O Hf O Hf O Hf O Hf O Hf O O Hf O Hf O O Hf O O O O O O O Hf Hf Tb Tb O O O Tb O O O O O Sc Tb O Tb O Sc O Tb O", "tags": "10101100000011110010110100110001001100111010000101011100101101001011011021122222121211221221222121211111111222211122211221121112221212122121121111111111111111111111", "positions_angstrom": [[5.327, 7.324, 11.81], [6.463, 9.793, 5.235], [4.98, 5.334, 13.543], [7.145, 3.904, 5.616], [2.841, 6.634, 12.295], [9.438, 0.732, 9.054], [5.062, 9.721, 6.073], [4.737, 3.018, 6.159], [2.286, 0.317, 6.153], [1.471, 7.931, 7.422], [6.609, 5.971, 8.509], [3.157, 4.156, 7.889], [1.412, 6.315, 11.606], [7.956, 5.348, 11.006], [1.339, 8.221, 8.998], [0.478, 7.738, 11.377], [5.326, 6.929, 8.134], [5.747, 4.28, 6.351], [0.852, 8.335, 14.556], [3.699, 2.698, 7.349], [0.854, 8.967, 10.328], [4.704, 9.762, 11.821], [3.79, 0.089, 5.517], [6.744, 2.718, 11.977], [8.681, 3.822, 6.184], [6.807, 9.943, 8.503], [10.132, 9.997, 9.919], [3.419, 1.231, 10.872], [4.597, 8.189, 5.964], [6.177, 4.528, 7.902], [0.676, 4.201, 8.528], [4.171, 2.412, 10.129], [8.748, 3.639, 7.804], [8.982, 10.395, 5.296], [8.416, 6.719, 11.598], [6.714, 5.723, 10.052], [1.889, 9.407, 6.865], [8.011, 6.479, 7.788], [9.902, 2.146, 9.687], [7.793, 0.635, 9.042], [2.161, 4.46, 9.192], [4.516, 2.015, 8.568], [8.02, 1.758, 11.776], [9.978, 0.842, 7.512], [9.97, 1.032, 5.897], [5.452, 10.163, 7.613], [8.366, 7.775, 5.473], [3.019, 3.562, 10.255], [2.732, 6.909, 7.17], [2.033, 9.698, 11.136], [0.962, 0.732, 5.289], [9.698, 10.358, 13.778], [3.102, 0.274, 13.436], [10.343, 9.56, 15.029], [9.45, 2.54, 5.537], [2.49, 1.681, 7.027], [4.094, 7.703, 14.246], [7.912, 9.303, 5.814], [5.964, 8.776, 11.433], [6.421, 9.082, 9.879], [9.066, 6.73, 6.528], [4.326, 6.663, 12.957], [4.341, 6.862, 6.824], [4.889, 5.607, 5.919], [3.223, 0.008, 11.867], [9.337, 5.275, 5.846], [9.749, 3.639, 9.069], [7.022, 9.13, 12.631], [0.046, 7.358, 6.858], [1.814, 5.765, 10.105], [9.135, 4.592, 10.204], [7.828, 9.237, 7.448], [9.621, 9.482, 22.224], [6.872, 7.731, 17.746], [3.673, 2.512, 20.046], [0.234, 0.732, 21.945], [6.953, 7.731, 23.316], [5.801, 2.482, 23.755], [4.362, 2.48, 22.235], [2.993, 9.473, 23.697], [4.203, 9.422, 20.079], [0.549, 5.982, 23.761], [7.317, 4.292, 12.097], [5.802, 5.985, 23.755], [6.84, 9.699, 19.307], [9.447, 2.476, 20.108], [6.954, 4.232, 23.321], [2.992, 5.976, 23.709], [4.045, 0.411, 17.907], [0.235, 4.23, 21.948], [9.619, 2.482, 22.227], [2.383, 7.671, 15.66], [2.956, 0.73, 21.75], [5.482, 4.23, 21.939], [2.993, 2.472, 23.714], [6.921, 5.864, 19.512], [9.62, 5.982, 22.224], [1.51, 4.134, 18.197], [0.55, 2.479, 23.765], [9.132, 0.734, 17.999], [4.051, 4.616, 17.822], [6.939, 2.52, 19.341], [6.057, 9.906, 16.055], [2.664, 4.033, 16.398], [0.139, 5.925, 18.421], [6.77, 5.507, 16.434], [2.896, 7.756, 19.504], [5.483, 7.728, 21.929], [4.364, 5.978, 22.234], [2.959, 7.718, 21.749], [8.24, 2.486, 23.693], [7.96, 7.787, 19.599], [9.368, 7.613, 18.157], [4.219, 6.03, 20.071], [1.702, 7.727, 23.334], [1.7, 4.227, 23.341], [8.209, 4.232, 21.736], [1.693, 6.1, 19.752], [5.475, 9.374, 17.806], [8.209, 0.736, 21.736], [6.95, 0.732, 23.318], [9.425, 6.021, 20.116], [8.323, 6.928, 16.325], [8.241, 9.482, 23.685], [3.032, 4.43, 19.609], [9.051, 8.721, 15.601], [8.025, 0.865, 19.632], [2.957, 4.22, 21.756], [0.551, 9.48, 23.762], [4.366, 9.478, 22.227], [1.56, 7.632, 17.589], [1.702, 0.728, 23.336], [0.639, 10.454, 16.122], [0.237, 7.732, 21.94], [8.025, 4.146, 19.688], [5.802, 9.482, 23.748], [8.241, 5.986, 23.688], [1.607, 1.163, 18.201], [8.212, 7.73, 21.733], [9.285, 9.444, 20.099], [9.253, 4.35, 18.148], [5.48, 0.732, 21.933], [2.621, 0.767, 16.423], [3.008, 0.584, 19.638], [8.949, 8.029, 13.028], [10.358, 2.525, 17.717], [4.24, 7.7, 17.89], [10.092, 5.958, 16.389], [0.916, 3.146, 15.856], [4.92, 9.757, 14.245], [5.564, 2.727, 10.886], [0.528, 5.436, 12.604], [3.547, 2.364, 15.82], [3.285, 9.496, 15.856], [8.381, 6.285, 14.373], [8.408, 1.511, 13.665], [6.788, 4.557, 14.408], [8.804, 3.241, 14.491], [10.393, 4.758, 14.556], [1.716, 9.427, 19.649], [5.566, 6.049, 18.028], [6.374, 2.372, 13.545], [0.076, 9.537, 18.253], [2.292, 5.667, 15.364]]}, "structure_after_r2SCAN": {"cell_angstrom": [10.5, 10.5, 29.0], "elements": "O O O O O Si Si O Si Si Si O Si Si O O O Si O Si Si O O Si Si Si O O O O O Si O O O O O O O O Si O O O Si O O O O O O O O Si O O O Si Si O Si Si Si O Si O Si O O O O O Hf O O O Hf O Hf O O O O O O O Hf O O O Hf Hf O O O O Hf O O O O O O Hf Hf O Hf O Hf O O Hf O O Hf Hf O O Hf O Hf O Hf O Hf O Hf O O Hf O Hf O O Hf O O O O O O O Hf Hf Tb Tb O O O Tb O O O O O Sc Tb O Tb O Sc O Tb O", "tags": "10101100000011110010110100110001001100111010000101011100101101001011011021122222121211221221222121211111111222211122211221121112221212122121121111111111111111111111", "positions_angstrom": [[5.389, 7.314, 11.724], [6.463, 9.793, 5.235], [5.006, 5.436, 13.591], [7.145, 3.904, 5.616], [2.911, 6.724, 12.221], [9.42, 0.746, 9.044], [5.062, 9.721, 6.073], [4.737, 3.018, 6.159], [2.286, 0.317, 6.153], [1.471, 7.931, 7.422], [6.609, 5.971, 8.509], [3.157, 4.156, 7.889], [1.505, 6.381, 11.492], [7.982, 5.398, 10.968], [1.374, 8.292, 8.99], [0.524, 7.77, 11.326], [5.326, 6.929, 8.134], [5.747, 4.28, 6.351], [1.066, 8.585, 14.268], [3.699, 2.698, 7.349], [0.851, 9.028, 10.306], [4.61, 9.74, 11.704], [3.79, 0.089, 5.517], [6.763, 2.811, 11.96], [8.681, 3.822, 6.184], [6.807, 9.943, 8.503], [10.081, 9.993, 9.907], [3.416, 1.264, 10.788], [4.597, 8.189, 5.964], [6.177, 4.528, 7.902], [0.676, 4.201, 8.528], [4.178, 2.469, 10.112], [8.748, 3.639, 7.804], [8.982, 10.395, 5.296], [8.462, 6.81, 11.438], [6.703, 5.697, 10.044], [1.889, 9.407, 6.865], [8.011, 6.479, 7.788], [9.915, 2.147, 9.677], [7.776, 0.652, 9.032], [2.17, 4.483, 9.168], [4.516, 2.015, 8.568], [8.042, 1.87, 11.722], [9.978, 0.842, 7.512], [9.97, 1.032, 5.897], [5.452, 10.163, 7.613], [8.366, 7.775, 5.473], [3.028, 3.62, 10.258], [2.732, 6.909, 7.17], [1.94, 9.82, 11.179], [0.962, 0.732, 5.289], [9.825, 10.541, 13.441], [3.184, 0.509, 13.375], [10.524, 9.783, 14.688], [9.45, 2.54, 5.537], [2.49, 1.681, 7.027], [4.252, 7.908, 14.091], [7.912, 9.303, 5.814], [5.916, 8.799, 11.365], [6.427, 9.07, 9.842], [9.066, 6.73, 6.528], [4.39, 6.745, 12.908], [4.341, 6.862, 6.824], [4.889, 5.607, 5.919], [3.193, 0.096, 11.826], [9.337, 5.275, 5.846], [9.751, 3.638, 9.064], [6.956, 9.236, 12.557], [0.046, 7.358, 6.858], [1.908, 5.862, 9.985], [9.139, 4.588, 10.198], [7.828, 9.237, 7.448], [9.893, 9.862, 21.877], [7.073, 8.079, 17.457], [3.916, 2.878, 19.692], [0.506, 1.112, 21.598], [7.224, 8.112, 22.968], [6.073, 2.862, 23.407], [4.634, 2.86, 21.888], [3.265, 9.854, 23.35], [4.469, 9.805, 19.711], [0.821, 6.363, 23.413], [7.341, 4.384, 12.1], [6.074, 6.366, 23.407], [7.084, 10.076, 19.0], [9.713, 2.85, 19.75], [7.225, 4.613, 22.973], [3.264, 6.357, 23.361], [4.262, 0.787, 17.534], [0.506, 4.61, 21.601], [9.89, 2.862, 21.88], [2.56, 7.952, 15.423], [3.228, 1.111, 21.402], [5.753, 4.61, 21.591], [3.264, 2.853, 23.366], [7.194, 6.263, 19.262], [9.892, 6.362, 21.876], [1.758, 4.472, 17.866], [0.821, 2.86, 23.417], [9.336, 1.07, 17.655], [4.292, 4.975, 17.487], [7.199, 2.907, 18.998], [6.322, 10.25, 15.803], [2.94, 4.341, 16.073], [0.414, 6.277, 18.113], [7.006, 5.741, 16.326], [3.122, 8.123, 19.201], [5.755, 8.108, 21.582], [4.636, 6.358, 21.887], [3.231, 8.098, 21.402], [8.512, 2.866, 23.345], [8.196, 8.184, 19.278], [9.591, 7.949, 17.846], [4.49, 6.385, 19.725], [1.973, 8.108, 22.987], [1.971, 4.607, 22.993], [8.481, 4.612, 21.388], [1.96, 6.44, 19.456], [5.672, 9.74, 17.543], [8.481, 1.116, 21.388], [7.222, 1.113, 22.971], [9.714, 6.368, 19.789], [8.525, 7.173, 16.097], [8.512, 9.863, 23.338], [3.279, 4.786, 19.264], [9.222, 8.926, 15.245], [8.263, 1.244, 19.297], [3.228, 4.6, 21.409], [0.822, 9.86, 23.414], [4.638, 9.859, 21.879], [1.761, 7.957, 17.349], [1.973, 1.108, 22.989], [0.791, 10.73, 15.751], [0.509, 8.113, 21.593], [8.281, 4.533, 19.347], [6.073, 9.862, 23.401], [8.513, 6.366, 23.34], [1.816, 1.461, 17.819], [8.483, 8.11, 21.386], [9.537, 9.826, 19.763], [9.495, 4.73, 17.8], [5.751, 1.112, 21.586], [2.794, 1.101, 15.992], [3.253, 0.961, 19.254], [8.961, 8.202, 12.847], [10.569, 2.856, 17.396], [4.451, 8.053, 17.597], [10.349, 6.305, 16.077], [1.224, 3.342, 15.545], [5.124, 10.004, 14.061], [5.557, 2.793, 10.899], [0.638, 5.41, 12.396], [3.838, 2.675, 15.511], [3.485, 9.764, 15.66], [8.475, 6.433, 14.186], [8.488, 1.636, 13.608], [6.89, 4.661, 14.403], [8.92, 3.348, 14.466], [10.524, 4.903, 14.369], [1.97, 9.798, 19.352], [5.769, 6.423, 17.822], [6.439, 2.439, 13.528], [0.335, 9.888, 17.931], [2.443, 5.96, 15.097]]}, "notes_on_the_results": {"known_limit": "Where our DFT code holds a lanthanide's 4f shell in the core, it uses pslibrary's PAW files with an added f projector. That projector was set by agreement with VASP, so a repeat in VASP isn't wholly independent. "}, "run_times": ["melt and quench of 2 cells with the learned potential PET-MAD, 64 runs (164 atoms): 1,965 to 4,419 s each on 4 vCPUs (AMD EPYC, Intel Xeon).", "r²SCAN relaxation in our DFT code, 128 runs (164 atoms): 109 to 863 s each on 16 vCPUs (AMD EPYC, Intel Xeon).", "HSE06 single point in our DFT code, 4 runs (164 atoms): 542 to 845 s each on 16 vCPUs (AMD EPYC, Intel Xeon)."]}